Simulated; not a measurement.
{"formula": "CdMnTeO6", "space_group": "P-31c", "property": "electric field gradients and quadrupole couplings", "method": {"name": "r²SCAN+U (U = 1.7 eV on Mn)", "program": "dft", "known_error": "In our tests on 74 crystals, none a known magnet or with a U, 83 quadrupole couplings lay typically 10% from the measured ones, but small ones can be far off, and in four salts with nearly degenerate d orbitals Fe's Mössbauer splittings were mostly 1.6 to 3 times too large."}, "notes": ["The gradients are for atoms at rest. Vzz is the tensor's principal value of largest size. A coupling is the size of eQVzz/h, for the isotope's tabulated quadrupole moment Q (Stone, IAEA, INDC(NDS)-0833, 2021).", "Spin–orbit coupling is left out, which can move the gradients at and beside Te. In our tests it moved some heavy elements' by next to nothing, and Bi's in Bi₂Se₃ by over half.", "The gradients are those of the magnetic state, whose order, uneven filling of the orbitals or slight distortion can give a site a gradient or an asymmetry that the structure's symmetry forbids. Where it makes a site's atoms differ, the largest is given. An NQR line leaves out the hyperfine field of that order, which would split it.", "The remaining notes are on the crystal's structure and ground state.", "In our tests on oxides, the gap in r²SCAN with a U missed measured ones by 0.5 eV on average, and was about as often too wide as too narrow.", "r²SCAN+U can choose the wrong magnetic order, or give one to a crystal that really has none."], "caution": "The crystal's structure or ground state is in some doubt; see the notes after the results.", "structure": {"cell": {"a": 5.054, "c": 9.701}, "sites": [["Cd", "2b", 0, 0, 0], ["Mn", "2c", "1/3", "2/3", 0.25], ["Te", "2d", "2/3", "1/3", 0.25], ["O", "12i", 0.0038, 0.3716, 0.1415]], "relaxed_in": "r²SCAN+U (U = 1.7 eV on Mn)", "starting_structure": "a calculated one from the Alexandria database"}, "values": {"sites": {"Cd": {"Vzz_1e21_V_per_m2": -2.54, "asymmetry": 0.0}, "Mn": {"Vzz_1e21_V_per_m2": 0.87, "asymmetry": 0.0, "Vzz_axis": "along c", "isotope": "55Mn", "quadrupole_coupling_size_MHz": 6.94, "highest_NQR_line_MHz": 2.08}, "Te": {"Vzz_1e21_V_per_m2": 4.31, "asymmetry": 0.0}, "O": {"Vzz_1e21_V_per_m2": -10.6, "asymmetry": 0.65, "isotope": "17O", "quadrupole_coupling_size_MHz": 6.55, "highest_NQR_line_MHz": 1.84}}}, "ground_state": {"method": "r²SCAN+U", "program": "dft", "energy_above_hull_meV_per_atom": 0, "magnetic_order": "ferromagnetic", "kind_of_order_is_decided_in_this_method": false}, "notes_on_the_results": {"notes": ["By Löwdin's projections, Mn's d orbitals hold 4.95 electrons, and dxy + dx²−y² − (dxz + dyz)/2 − dz² is +0.02, with z along the axis of Vzz. These counts move charge from anions to cations, so they compare only between sites with like neighbours, and to about 0.03 electron. A positive imbalance makes Vzz more positive, but uneven p orbitals, which aren't counted, often outweigh it.", "The remaining notes are on the crystal's structure and ground state.", "The magnetic order is undecided, since the lowest states are too close to rank with confidence.", "The gap depends on the order: in r²SCAN+U and on the same k-points, another state, with opposed spins and no net moment, has a gap that is 0.07 eV wider."]}, "run_times": {"this_property": ["r²SCAN+U single point with electric field gradients (18 atoms, 256 k-points, spin-polarised): 11 s on 16 vCPUs (AMD EPYC).", "r²SCAN+U single point (18 atoms, 256 k-points, spin-polarised): 26 s on 16 vCPUs (Intel Xeon).", "Together these used 9.9 vCPU-minutes."]}}